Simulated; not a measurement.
{"molecule": "RuMe(CO)", "what": "The cross section and rate for the ionisation of carbonyl(methyl)ruthenium by electrons, with its polarisability, in the gas", "formula": "C2H3ORu", "ligands": {"Me": "methyl", "CO": "carbonyl"}, "about": "Each species is calculated as one molecule in vacuum, in its lowest form found. Molecules are chosen to fill series, and some have never been made.", "series": ["The ions of MMe(CO), in the gas", "The ions of Ru(CO)X, in the gas", "The ions of RuMe(CO)ₙ, in the gas"], "method": {"structure": "The lowest form found of the neutral, a doublet, from starts that the learned potential OrbMol-v2 proposed. It was relaxed in ωB97X-D3(BJ), in PySCF.", "cross_section": "The binary-encounter-Bethe (BEB) model of Kim and Rudd (Phys. Rev. A 50, 3954), a formula with no fitted constant, on the binding and kinetic energies of Hartree–Fock orbitals from PySCF 2.15.1. Those are in def2-TZVP. The level with the largest share (98%) of the orbital that ωB97X-D3(BJ)'s ion lacks is moved to ωB97M-V's vertical ionisation energy, as is any that lies above that, and the others keep Hartree–Fock's energies, which are often too deep. The rates depend strongly on those levels, so they're rougher than the peak. It's the total over all the ions that a collision gives, but leaves out excitation followed by autoionisation. Orbitals of like energies are listed together. Atoms beyond Ne have that basis uncontracted, and SBKJC core potentials, after Huo and Kim (Chem. Phys. Lett. 319, 576). Ionisation from those cores is left out.", "on_G₀W₀'s_levels": "The same sum, on ωB97X-D3(BJ)'s orbitals in that basis, with their binding energies from PySCF's G₀W₀ (density-fitted, by analytic continuation), and with no level moved. Each estimates a band of the photoelectron spectrum, without spin–orbit coupling, though beyond about 20 eV a real band often breaks up into satellites. Levels that DFT puts deeper than 40 eV only keep DFT's energies, and are marked so. A level's make-up is Löwdin's, in the free atoms' orbitals. Each spin has levels of its own, which only roughly stand for the ion's multiplets.", "dipole_and_polarisability": "ωB97M-V without its VV10 term, in PySCF, with all electrons in x2c-TZVPPall and diffuse functions. The polarisability is the electronic part alone, from the dipole in small static fields."}, "checks_against_measurements": ["On 1 measured peak cross section of a transition metal's compound, BEB on Hartree–Fock's levels is off by 0.30 Å² (2.0%), but that is too few to judge. BEB on G₀W₀'s levels is off by 9.7%.", "The rates, and the cross sections away from the peak, aren't checked.", "On 23 measured first photoelectron bands of transition metals' compounds (mostly closed shells), G₀W₀ is off by a mean of 0.25 eV (2.6%) and at most 0.7 eV, which passes the limit of 5% that was set beforehand. Their deeper levels aren't checked.", "On 16 measured polarisabilities (of hydrides, halides, three metallocenes and OsO4), ωB97M-V is off by a mean of 0.31 Å³ (3.6%), which passes the limit of 6% that was set beforehand, as do its trends. It had no case like this one, so this counts as unchecked."], "vertical_ionisation_energy_eV": {"ωB97M-V": 7.59, "PBE0-D3(BJ)": 7.6, "r²SCAN-D4": 7.62, "B2GP-PLYP-D3(BJ)": 7.75, "CCSD(T)": 7.66}, "Hartree–Fock_orbitals_[binding_eV,kinetic_eV,electrons]": [[9.2, 42.5, 1], [9.3, 57.4, 1], [9.4, 65.1, 1, "moved to the ionisation energy"], [9.7, 61.7, 1], [10.0, 64.4, 1], [10.4, 62.7, 2], [10.6, 37.6, 1], [11.1, 52.9, 1], [14.3, 28.0, 4], [16.5, 50.9, 3], [16.9, 53.8, 3], [21.0, 68.2, 2], [24.1, 33.4, 2], [39.8, 76.8, 2], [57.5, 59.9, 2], [58.3, 58.8, 1], [60.0, 59.3, 3], [85.2, 37.0, 1], [87.0, 36.9, 1], [306.5, 436.1, 4], [560.9, 794.4, 2]], "BEB_cross_section_Å²": {"8 eV": 0.0297, "10 eV": 0.291, "12 eV": 1.09, "15 eV": 2.44, "20 eV": 4.91, "30 eV": 8.44, "50 eV": 11.3, "70 eV": 12.0, "100 eV": 11.8, "200 eV": 9.65, "500 eV": 5.82, "1000 eV": 3.57}, "its_peak": {"eV": 78, "Å²": 12.0}, "BEB_rate_coefficient_for_Maxwellian_electrons_m³_per_s": {"kT = 2 eV": {"value": 5.4e-16, "with_the_methods'_highest_and_lowest_ionisation_energies": [5.2e-16, 5.4e-16]}, "kT = 3 eV": {"value": 3.5e-15, "with_the_methods'_highest_and_lowest_ionisation_energies": [3.4e-15, 3.5e-15]}, "kT = 5 eV": {"value": 1.9e-14, "with_the_methods'_highest_and_lowest_ionisation_energies": [1.9e-14, 1.9e-14]}, "kT = 10 eV": {"value": 8.9e-14, "with_the_methods'_highest_and_lowest_ionisation_energies": [8.8e-14, 8.9e-14]}}, "on_G₀W₀'s_levels": {"G₀W₀_levels_[binding_eV,kinetic_eV,electrons,make-up]": [[7.5, 64.2, 1, "94% Ru 4d"], [8.0, 64.2, 1, "93% Ru 4d"], [8.2, 50.6, 1, "63% Ru 4d"], [8.5, 61.5, 2, "78% Ru 4d"], [8.9, 62.5, 2, "80% Ru 4d"], [10.1, 40.0, 1, "59% C 2p, 29% Ru 4d"], [10.3, 45.5, 1, "47% C 2p, 44% Ru 4d"], [13.6, 27.1, 2, "56% C 2p, 35% H 1s"], [13.7, 30.3, 2, "51% C 2p, 33% H 1s"], [14.8, 50.6, 3, "55% O 2p, 32% C 2p"], [14.8, 54.9, 3, "43% O 2p, 26% C 2p"], [18.0, 67.5, 2, "43% O 2p, 25% C 2s"], [21.5, 34.5, 2, "52% C 2s, 41% H 1s"], [33.4, 77.9, 2, "58% O 2s"], [51.3, 60.2, 2, "99% Ru 4p", "DFT's"], [52.3, 59.7, 4, "98% Ru 4p", "DFT's"], [75.4, 37.3, 2, "96% Ru 4s", "DFT's"], [280.4, 435.5, 4, "99% C 1s", "DFT's"], [523.9, 793.7, 2, "100% O 1s", "DFT's"]], "BEB_cross_section_Å²": {"8 eV": 0.039, "10 eV": 0.806, "12 eV": 1.91, "15 eV": 3.58, "20 eV": 6.61, "30 eV": 10.5, "50 eV": 13.5, "70 eV": 14.2, "100 eV": 13.8, "200 eV": 11.1, "500 eV": 6.65, "1000 eV": 4.06}, "its_peak": {"eV": 74, "Å²": 14.2}, "BEB_rate_coefficient_for_Maxwellian_electrons_m³_per_s": {"kT = 2 eV": 9.6e-16, "kT = 3 eV": 5.5e-15, "kT = 5 eV": 2.7e-14, "kT = 10 eV": 1.2e-13}, "agreement": "Its first level, at 7.50 eV, is 1% below ωB97M-V's vertical ionisation energy without its spin–orbit shift. Its peak is 18% above that on Hartree–Fock's levels, and its rate at kT = 3 eV is 58% above theirs."}, "in_ωB97M-V": {"dipole_moment_D": 3.52, "mean_polarisability_Å³": 10.2}, "atoms_in_ωB97X-D3(BJ)_Å": "Ru 0.000 0.000 0.000; C -0.197 1.987 -0.266; H -0.164 2.309 -1.312; H 0.511 2.594 0.306; H -1.214 2.194 0.122; C 1.654 -0.053 -0.674; O 2.719 -0.026 -1.118", "run_times": ["ωB97X-D3(BJ) relaxations of a neutral species, with its vibrations, and its single points in four functionals and with spin–orbit coupling, and its ions at that structure, its Hartree–Fock orbitals and its dipole in small fields, in PySCF (7 atoms): 1,208 s on 4 vCPUs (AMD EPYC).", "ωB97X-D3(BJ) single points of a neutral and its cation, with the neutral's Hartree–Fock orbitals and G0W0 levels, in PySCF (7 atoms): 54 s on 4 vCPUs (Intel Xeon)."]}